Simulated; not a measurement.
{"formula": "C20H18N4O12S2", "space_group": "P-1", "property": "electric field gradients and quadrupole couplings", "method": {"name": "r²SCAN+rVV10", "program": "dft", "known_error": "In our tests on 74 crystals, 83 quadrupole couplings of various elements lay typically 10% from the measured ones, and within 25% four times in five, though small ones can be far off."}, "notes": ["The gradients are for atoms at rest. Vzz is the tensor's principal value of largest size. A coupling is the size of eQVzz/h, for the isotope's tabulated quadrupole moment Q (Stone, IAEA, INDC(NDS)-0833, 2021). A site's number counts its element's sites in the structure's order.", "Our tests had no ²H, and no ¹⁴N in a molecule. Where water or a CH₃, NH₃ or NH₄ group turns, a measured coupling is an average, and can be far smaller.", "The remaining notes are on the crystal's structure and ground state.", "In a crystal of molecules, the gap in r²SCAN+rVV10 was typically 35 to 45% narrower than by G₀W₀ in our tests."], "caution": "Some of these results are doubtful; see the notes after them.", "structure": {"cell": {"a": 5.204, "b": 8.257, "c": 12.538, "alpha": 87.94, "beta": 90.51, "gamma": 87.08}, "sites": [["C", "2i", 0.0169, 0.4192, 0.0223], ["C", "2i", 0.0292, 0.8042, 0.8795], ["C", "2i", 0.1826, 0.1725, 0.0584], ["C", "2i", 0.2419, 0.1294, 0.5817], ["C", "2i", 0.3329, 0.6706, 0.6199], ["C", "2i", 0.3306, 0.6795, 0.4216], ["C", "2i", 0.3531, 0.1737, 0.6758], ["C", "2i", 0.3449, 0.179, 0.4837], ["C", "2i", 0.4399, 0.7239, 0.5179], ["C", "2i", 0.4318, 0.7309, 0.3257], ["H", "2i", 0.084, 0.528, 0.6808], ["H", "2i", 0.076, 0.0554, 0.5826], ["H", "2i", 0.1137, 0.8815, 0.8202], ["H", "2i", 0.165, 0.6059, 0.4242], ["H", "2i", 0.2813, 0.5951, 0.865], ["H", "2i", 0.3113, 0.0672, 0.0529], ["H", "2i", 0.2717, 0.1359, 0.7514], ["H", "2i", 0.3456, 0.3358, 0.9408], ["H", "2i", 0.3397, 0.175, 0.3343], ["O", "2i", 0.0598, 0.5935, 0.2302], ["O", "2i", 0.1457, 0.5702, 0.6112], ["O", "2i", 0.2354, 0.132, 0.3938], ["O", "2i", 0.231, 0.8348, 0.1445], ["O", "2i", 0.4128, 0.7156, 0.7067], ["O", "2i", 0.4785, 0.5793, 0.147], ["N", "2i", 0.1299, 0.6511, 0.9037], ["N", "2i", 0.2071, 0.3119, -0.0012], ["S", "2i", 0.2874, 0.6825, 0.2041]], "relaxed_in": "r²SCAN+rVV10", "starting_structure": "a measured one from the Crystallography Open Database"}, "values": {"sites": {"C1": {"Vzz_1e21_V_per_m2": 0.81, "asymmetry": 0.47}, "C2": {"Vzz_1e21_V_per_m2": -2.75, "asymmetry": 0.21}, "C3": {"Vzz_1e21_V_per_m2": -2.7, "asymmetry": 0.11}, "C4": {"Vzz_1e21_V_per_m2": 2.19, "asymmetry": 0.31}, "C5": {"Vzz_1e21_V_per_m2": 3.45, "asymmetry": 0.9}, "C6": {"Vzz_1e21_V_per_m2": 3.55, "asymmetry": 0.23}, "C7": {"Vzz_1e21_V_per_m2": 3.4, "asymmetry": 0.14}, "C8": {"Vzz_1e21_V_per_m2": -3.64, "asymmetry": 0.39}, "C9": {"Vzz_1e21_V_per_m2": -0.97, "asymmetry": 0.79}, "C10": {"Vzz_1e21_V_per_m2": -1.7, "asymmetry": 0.12}, "H1": {"Vzz_1e21_V_per_m2": 3.08, "asymmetry": 0.11, "isotope": "2H", "quadrupole_coupling_size_MHz": 0.213, "highest_NQR_line_MHz": 0.166}, "H2": {"Vzz_1e21_V_per_m2": 2.78, "asymmetry": 0.08, "isotope": "2H", "quadrupole_coupling_size_MHz": 0.192, "highest_NQR_line_MHz": 0.148}, "H3": {"Vzz_1e21_V_per_m2": 2.99, "asymmetry": 0.06, "isotope": "2H", "quadrupole_coupling_size_MHz": 0.207, "highest_NQR_line_MHz": 0.158}, "H4": {"Vzz_1e21_V_per_m2": 2.84, "asymmetry": 0.05, "isotope": "2H", "quadrupole_coupling_size_MHz": 0.197, "highest_NQR_line_MHz": 0.15}, "H5": {"Vzz_1e21_V_per_m2": 2.86, "asymmetry": 0.13, "isotope": "2H", "quadrupole_coupling_size_MHz": 0.198, "highest_NQR_line_MHz": 0.155}, "H6": {"Vzz_1e21_V_per_m2": 2.97, "asymmetry": 0.07, "isotope": "2H", "quadrupole_coupling_size_MHz": 0.205, "highest_NQR_line_MHz": 0.157}, "H7": {"Vzz_1e21_V_per_m2": 2.86, "asymmetry": 0.07, "isotope": "2H", "quadrupole_coupling_size_MHz": 0.198, "highest_NQR_line_MHz": 0.152}, "H8": {"Vzz_1e21_V_per_m2": 2.14, "asymmetry": 0.22, "isotope": "2H", "quadrupole_coupling_size_MHz": 0.148, "highest_NQR_line_MHz": 0.119}, "H9": {"Vzz_1e21_V_per_m2": 2.92, "asymmetry": 0.17, "isotope": "2H", "quadrupole_coupling_size_MHz": 0.202, "highest_NQR_line_MHz": 0.16}, "O1": {"Vzz_1e21_V_per_m2": 12.8, "asymmetry": 0.14, "isotope": "17O", "quadrupole_coupling_size_MHz": 7.93, "highest_NQR_line_MHz": 2.37}, "O2": {"Vzz_1e21_V_per_m2": 13.6, "asymmetry": 0.28, "isotope": "17O", "quadrupole_coupling_size_MHz": 8.44, "highest_NQR_line_MHz": 2.49}, "O3": {"Vzz_1e21_V_per_m2": 13.8, "asymmetry": 0.58, "isotope": "17O", "quadrupole_coupling_size_MHz": 8.55, "highest_NQR_line_MHz": 2.43}, "O4": {"Vzz_1e21_V_per_m2": 12.0, "asymmetry": 0.07, "isotope": "17O", "quadrupole_coupling_size_MHz": 7.42, "highest_NQR_line_MHz": 2.22}, "O5": {"Vzz_1e21_V_per_m2": -13.0, "asymmetry": 0.38, "isotope": "17O", "quadrupole_coupling_size_MHz": 8.03, "highest_NQR_line_MHz": 2.34}, "O6": {"Vzz_1e21_V_per_m2": 12.9, "asymmetry": 0.02, "isotope": "17O", "quadrupole_coupling_size_MHz": 7.96, "highest_NQR_line_MHz": 2.39}, "N1": {"Vzz_1e21_V_per_m2": -3.76, "asymmetry": 0.84, "Vzz_axis": "at 88° to the line to its nearest atom, an H", "isotope": "14N", "quadrupole_coupling_size_MHz": 1.86, "highest_NQR_line_MHz": 1.78}, "N2": {"Vzz_1e21_V_per_m2": 3.59, "asymmetry": 0.63, "Vzz_axis": "at 87° to the line to its nearest atom, an H", "isotope": "14N", "quadrupole_coupling_size_MHz": 1.77, "highest_NQR_line_MHz": 1.61}, "S": {"Vzz_1e21_V_per_m2": 2.11, "asymmetry": 0.74, "isotope": "33S", "quadrupole_coupling_size_MHz": 3.54, "highest_NQR_line_MHz": 1.92}}}, "ground_state": {"method": "r²SCAN+rVV10", "program": "dft", "energy_above_hull_meV_per_atom": 194, "magnetic_order": "none"}, "notes_on_the_results": {"notes": ["By Löwdin's projections, N1's p orbital along the axis of Vzz holds 1.44 electrons, and the two across it 1.25 each on average; N2's p orbital along the axis of Vzz holds 1.17 electrons, and the two across it 1.38 each on average. These counts move charge from anions to cations, so they compare only between sites with like neighbours, and to about 0.03 electron. In our tests such counts followed large changes of a gradient, but not always those of about 10%.", "Where the asymmetry is near 1, Vzz's sign and axis say little.", "The remaining notes are on the crystal's structure and ground state.", "Its volume ends 6% smaller than in the measured structure from which it began. The calculation leaves out thermal and zero-point expansion."]}, "run_times": {"this_property": ["r²SCAN+rVV10 single point with electric field gradients (56 atoms, 80 k-points): 24 s on 16 vCPUs (AMD EPYC).", "r²SCAN+rVV10 single point (56 atoms, 80 k-points): 38 s on 16 vCPUs (AMD EPYC).", "Together these used 17 vCPU-minutes."]}}